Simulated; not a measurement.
{"formula": "C31H32BrN3O3", "space_group": "P1", "property": "refractive index and optical absorption", "method": {"name": "r²SCAN+rVV10 by independent particles, moved to HSE06's gap, without excitons, local fields, phonons or spin–orbit coupling", "program": "dft", "known_error": "In our tests on three crystals of molecules or rare-gas atoms the refractive index was 6 to 9% too high, partly because their relaxed cells are denser than the measured ones."}, "notes": ["Local fields, which are strong in a molecule or a molecular ion, would lower the index most along its bonds, and can halve the birefringence, though they hardly changed a carbonate's.", "The onsets rest on HSE06's gap, which is too narrow in such crystals, and leave out excitons, which lower a real edge and so take back much of that error, or reverse it. In our two tests, that gap lay 0.3 and 0.4 eV above the measured edge of absorption.", "Coordinates of k are in the reciprocal axes of the conventional cell.", "The remaining notes are on the crystal's structure and ground state.", "In a crystal of molecules, the gap in r²SCAN+rVV10 was typically 35 to 45% narrower than by G₀W₀ in our tests."], "values": {"refractive_index_at_long_wavelengths": 1.77, "electronic_permittivity": 3.12, "refractive_index_at_589_nm": 1.82, "refractive_index_at_589_nm_by_polarisation": {"at 44° from c": 1.65, "at 11° from b": 1.81, "at 30° from a": 1.97}, "birefringence_at_long_wavelengths": 0.275, "birefringence_at_589_nm": 0.324, "abbe_number": 20, "onset_of_direct_absorption_at_1_per_μm_eV": 3.93, "onset_above_band_gap_eV": 0.01, "onset_of_direct_absorption_at_10_per_μm_eV": 3.94, "direct_absorption_at_589_nm_per_μm": 0, "efficiency_of_an_ideal_solar_cell_0.5_μm_thick_by_direct_absorption_percent": 0.1}, "structure": {"cell": {"a": 7.707, "b": 9.279, "c": 9.648, "alpha": 90.07, "beta": 102.97, "gamma": 104.33}, "sites": [["C", "1a", 0, 0, 0], ["C", "1a", 0.0068, 0.2516, 0.4718], ["C", "1a", 0.0964, 0.6088, 0.1713], ["C", "1a", 0.1441, 0.6937, 0.4907], ["C", "1a", 0.1496, 0.3017, 0.7657], ["C", "1a", 0.1681, 0.8165, 0.0071], ["C", "1a", 0.2018, 0.6804, 0.0638], ["C", "1a", 0.2332, 0.4127, 0.2879], ["C", "1a", 0.2714, 0.2931, 0.6646], ["C", "1a", 0.2883, 0.6571, 0.4219], ["C", "1a", 0.3069, 0.3461, 0.4268], ["C", "1a", 0.3314, 0.628, 0.0186], ["C", "1a", 0.3748, 0.9241, 0.3462], ["C", "1a", 0.3869, 0.8439, 0.8771], ["C", "1a", 0.4183, 0.7888, 0.3753], ["C", "1a", 0.4266, 0.707, 0.9209], ["C", "1a", 0.4835, 0.9266, 0.7832], ["C", "1a", 0.4863, 0.0326, 0.2827], ["C", "1a", 0.5572, 0.6547, 0.8675], ["C", "1a", 0.5792, 0.7669, 0.3453], ["C", "1a", 0.5851, 0.2777, 0.0099], ["C", "1a", 0.6103, 0.8747, 0.7309], ["C", "1a", 0.6117, 0.367, 0.1329], ["C", "1a", 0.6438, 0.7377, 0.7731], ["C", "1a", 0.6439, 0.0085, 0.2503], ["C", "1a", 0.6919, 0.8753, 0.2836], ["C", "1a", 0.723, 0.3001, 0.9347], ["C", "1a", 0.7761, 0.4744, 0.1818], ["C", "1a", 0.8863, 0.4092, 0.9832], ["C", "1a", 0.8891, 0.2564, 0.5774], ["C", "1a", 0.9159, 0.4954, 0.1082], ["H", "1a", 0.0089, 0.1348, 0.451], ["H", "1a", 0.065, 0.5905, 0.5238], ["H", "1a", -0.0149, 0.0035, 0.8852], ["H", "1a", 0.0577, 0.6997, 0.2181], ["H", "1a", 0.1118, 0.0929, 0.0546], ["H", "1a", 0.0492, 0.7466, 0.4203], ["H", "1a", 0.1459, 0.4187, 0.7788], ["H", "1a", 0.211, 0.7691, 0.5848], ["H", "1a", 0.2007, 0.2627, 0.8698], ["H", "1a", 0.2506, 0.944, 0.3685], ["H", "1a", 0.2816, 0.177, 0.6532], ["H", "1a", 0.3114, 0.2331, 0.3957], ["H", "1a", 0.3705, 0.6011, 0.4997], ["H", "1a", 0.3626, 0.5256, 0.0575], ["H", "1a", 0.4098, 0.3644, 0.707], ["H", "1a", 0.4484, 0.408, 0.4765], ["H", "1a", 0.4467, 0.1348, 0.2552], ["H", "1a", 0.4527, 0.031, 0.7507], ["H", "1a", 0.4593, 0.1899, 0.9748], ["H", "1a", 0.5027, 0.3529, 0.1893], ["H", "1a", 0.5883, 0.5509, 0.9017], ["H", "1a", 0.6129, 0.6611, 0.3675], ["H", "1a", 0.684, 0.9382, 0.6584], ["H", "1a", 0.7071, 0.2317, 0.8394], ["H", "1a", 0.7279, 0.0927, 0.1986], ["H", "1a", 0.7531, 0.18, 0.5401], ["H", "1a", 0.8142, 0.8552, 0.2577], ["H", "1a", 0.7976, 0.5421, 0.2791], ["H", "1a", 0.872, 1.0041, 1.0278], ["H", "1a", 0.8728, 0.37, 0.5893], ["H", "1a", 0.9459, 0.2925, 0.3709], ["H", "1a", 0.9934, 0.4249, 0.9252], ["O", "1a", 0.0338, 0.8609, 0.0488], ["O", "1a", 0.1958, 0.3381, 0.1746], ["O", "1a", 0.9678, 0.2111, 0.7126], ["N", "1a", 0.1929, 0.3446, 0.5278], ["N", "1a", 0.2047, 0.5507, 0.2954], ["N", "1a", 0.2578, 0.8966, 0.922], ["Br", "1a", 0.8163, 0.6667, 0.6961]], "relaxed_in": "r²SCAN+rVV10", "starting_structure": "a measured one from the Crystallography Open Database"}, "ground_state": {"method": "r²SCAN+rVV10", "program": "dft", "energy_above_hull_meV_per_atom": 206, "magnetic_order": "none"}, "notes_on_the_results": {"notes": ["Every transition is moved up by 0.74 eV, which makes the least direct gap 3.93 eV, as in HSE06. That is also its band gap, to within 0.02 eV.", "The transition across r²SCAN+rVV10's least direct gap, at the zone-boundary point k = (0.5, 0, −0.5), is weak: its Kane energy 2|p|²/m is 0.54 eV, as a mean over polarisations. The first transition at that point whose mean Kane energy is 1 eV or more lies 1.19 eV higher. But absorption is strong just above that gap, so the transition across the least direct gap doesn't describe the edge.", "Some polarisation reaches 1 per μm at 3.93 eV, and at 4.06 eV all of them do, a spread of 0.13 eV. The first polarisation lies at 39° from c and the last at 47° from a, 86° apart.", "Up to 11 eV, the mean ε₂, smoothed by 0.1 eV, has 5 peaks, of which the lowest in energy and the most prominent are 1.5 at 4.4 eV, 3.3 at 5.8 eV, 1.2 at 8.1 eV and 1.7 at 9.1 eV.", "The remaining notes are on the crystal's structure and ground state.", "Its volume ends 6% smaller than in the measured structure from which it began. The calculation leaves out thermal and zero-point expansion."]}, "run_times": {"this_property": ["HSE06 single point with band energies (70 atoms, 12 k-points, bands at 6 k-points): 41 s on 32 vCPUs (Intel Xeon).", "r²SCAN+rVV10 single point with independent-particle optics (70 atoms, 36 k-points, 260 bands, k·p interpolation between the k-points): 2.1 min on 16 vCPUs (Intel Xeon).", "r²SCAN+rVV10 single point with independent-particle optics (70 atoms, 36 k-points, 1 k-point for the optics, 96 empty bands): 60 s on 16 vCPUs (Intel Xeon).", "Together these used 72 vCPU-minutes."]}}